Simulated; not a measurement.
{"formula": "SrAl2O4", "space_group": "P2_1", "property": "Bader charges", "method": {"name": "r²SCAN, with Bader's analysis of the density", "program": "our DFT code", "known_error": "In our tests on over 100 crystals, our DFT code's and VASP's mean charges of an element differed by 0.01 e in the median, and by about 0.3 e at most, in perchlorates, where our DFT code's match a calculation with all the electrons."}, "notes": ["A Bader charge is not an oxidation state: in a salt it's usually smaller, and in an alloy it also counts how the atoms share the space.", "Our own script averages the atoms' charges, and gives any maximum of the density on a bond between two like atoms of a non-metal or metalloid to those atoms.", "The remaining notes are on the crystal's structure and ground state.", "The gap in r²SCAN is typically 20 to 30% too narrow, by our tests."], "structure": {"cell": {"a": 5.163, "b": 8.809, "c": 8.446, "beta": 93.5}, "sites": [["Sr", "2a", 0.1991, 0, 0.0302], ["Sr", "2a", 0.2515, 0.993, 0.4898], ["Al", "2a", 0.2001, 0.3229, 0.3199], ["Al", "2a", 0.2224, 0.3247, 0.7081], ["Al", "2a", 0.2711, 0.6547, 0.2001], ["Al", "2a", 0.2882, 0.6619, 0.8099], ["O", "2a", 0.0626, 0.1983, 0.8284], ["O", "2a", 0.0977, 0.8275, 0.7941], ["O", "2a", 0.1015, 0.5092, 0.7323], ["O", "2a", 0.1182, 0.275, 0.513], ["O", "2a", 0.344, 0.5027, 0.3283], ["O", "2a", 0.3537, 0.6064, 0.0082], ["O", "2a", 0.4085, 0.1769, 0.2686], ["O", "2a", 0.4367, 0.8218, 0.264]], "relaxed_in": "r²SCAN", "starting_structure": "a measured one from the Crystallography Open Database"}, "values": {"mean_charges_e": {"Sr": 1.66, "Al": 2.56, "O": -1.69}, "mean_basin_volumes_Å3": {"Sr": 17.6, "Al": 3.5, "O": 17.8}}, "ground_state": {"method": "r²SCAN", "program": "our DFT code", "energy_above_hull_meV_per_atom": 0, "magnetic_order": "none"}, "run_times": {"this_property": ["Our DFT code, r²SCAN single point with Bader charges (28 atoms, 108 k-points): 32 s on 16 vCPUs (AMD EPYC)."]}}